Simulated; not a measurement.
{"formula": "Mg2(BO3)F", "space_group": "Pnma", "property": "band gap under pressure", "method": {"name": "r²SCAN, from cells of slightly less and more volume with the shape and atoms relaxed, at 0 K", "program": "dft", "known_error": "In our tests of r²SCAN on nine mostly stiff crystals without moments, the gap's dE/d ln V was on average 1.0 eV from the measured one and its dE/dP 7 meV per GPa, though a soft crystal's error per GPa can be many times that."}, "notes": ["The remaining notes are on the crystal's structure and ground state.", "The gap in r²SCAN is typically 20 to 30% too narrow, by our tests."], "values": {"gap_slope_with_pressure_meV_per_GPa": 52.8, "gap_slope_with_log_volume_eV": -6.88, "least_direct_gap_slope_with_log_volume_eV": -6.67, "hydrostatic_bulk_modulus_GPa": 130}, "structure": {"cell": {"a": 9.328, "b": 3.091, "c": 9.41}, "sites": [["Mg", "4c", 0.1017, 0.25, 0.1813], ["Mg", "4c", 0.1345, 0.25, 0.57], ["B", "4c", 0.173, 0.25, 0.87], ["O", "4c", 0.0285, 0.25, 0.8571], ["O", "4c", 0.2387, 0.25, 0.0025], ["O", "4c", 0.2569, 0.25, 0.7483], ["F", "4c", 0.0081, 0.25, 0.39]], "relaxed_in": "r²SCAN", "starting_structure": "a measured one from the Crystallography Open Database"}, "ground_state": {"method": "r²SCAN", "program": "dft", "energy_above_hull_meV_per_atom": 4, "band_gap_eV": 5.41, "magnetic_order": "none"}, "notes_on_the_results": {"notes": ["With 2% less and more volume (steps of 0.02 in ln V), and the shape and atoms relaxed, the pressure changes by +2.71 and −2.50 GPa, which is a bulk modulus of 130 GPa. Each 1% of volume changes a by 0.27%, b by 0.45% and c by 0.29%.", "The r²SCAN gap changes by +139 meV when squeezed and by −136 meV when stretched, so dE/d ln V is −6.88 eV and dE/dP is 52.8 meV per GPa.", "The least direct gap changes by +135 meV when squeezed and by −132 meV when stretched, so its dE/d ln V is −6.67 eV and its dE/dP is 51.2 meV per GPa."]}, "run_times": {"this_property": ["r²SCAN relaxation in a fixed cell, 6 runs (28 atoms, 144 k-points): from 7 s (2 steps) to 21 s (5 steps) on 16 vCPUs (AMD EPYC), summing to 94 s.", "r²SCAN single point with band energies, 3 runs (28 atoms, 32 k-points): from 8 s (bands at 56 k-points) to 12 s (bands at 78 k-points) on 16 vCPUs, summing to 31 s.", "Together these used 33 vCPU-minutes."]}}